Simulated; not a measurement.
{"formula": "BaAu3In3", "space_group": "Pmmn", "property": "optical response and colour of a metal", "method": {"name": "r²SCAN", "program": "dft", "known_error": "In our tests on 21 metals, its reflectance near 633 nm missed the measured one by 4 percentage points in the median, but by 19 to 28 in copper, TiN and AuAl₂, and in an earlier test by 38 in VN."}, "notes": ["The spectrum is that of independent particles, without local fields or spin–orbit coupling. The free electrons' damping isn't calculated, but taken as 0.1 eV. The transitions between bands are smeared by 0.1 eV, and their lifetimes, which would smooth peaks and dips, are left out.", "A reflectance is a flat surface's at normal incidence, and the colour is that of its mirror reflection in daylight. They and ε are means over polarisations. The film is free-standing and has that mean ε, and the sunlight is AM1.5G. The sphere is far smaller than the wavelength, and a value for a range is a mean over photon energy. The dip is the lowest clear local minimum from 390 to 750 nm, and its place is only rough.", "r²SCAN puts the filled d bands of Au too high, so any transitions from them begin too low, in a true metal by some tenths of an eV.", "The lowest plasmon is taken as the first energy at which ε₁ rises through zero with an ε₂ under 2, or under 5 if that zero is sharp. The strongest peak of energy loss can lie far higher. Over 8 eV ε₁ often grazes zero, so the plasmon can be many eV wide, and another zero could have counted. Its energy hasn't been tested against measurement."], "values": {"unscreened_plasma_energy_of_free_electrons_eV": 4.4, "least_unscreened_plasma_energy_over_polarisations_eV": 3.89, "polarisation_of_plasmon_and_onset": "along a", "lowest_plasmon_eV": 10.66, "interband_onset_eV": null, "reflectance_percent": {"450 nm": 59, "550 nm": 57, "633 nm": 63, "650 nm": 66}, "permittivity_at_633_nm": {"ε1": -8.8, "ε2": 14}, "dip_in_reflectance": {"wavelength_nm": 550, "reflectance_percent": 57}, "interband_ε2": {"0.5 eV": 72, "0.75 eV": 56, "1 eV": 53, "1.25 eV": 36, "1.5 eV": 26, "2 eV": 13, "3 eV": 11, "5 eV": 4.5}, "plasmonic_quality_−ε1/ε2_at_633_nm": 0.64, "colour_CIELAB": {"L*": 81, "a*": 4, "b*": -1, "C*": 4}, "sunlight_absorbed_by_an_opaque_piece_percent": 32, "daylight_through_a_10_nm_film_percent": 28, "width_of_hyperbolic_range_eV": 0.0, "absorption_of_a_small_sphere_in_water_um2_per_um3": {"400 to 700 nm": 18, "700 to 1350 nm": 3.9}, "mean_interband_ε2_from_800_to_2500_nm": 47}, "structure": {"origin_choice": 2, "cell": {"a": 4.652, "b": 7.889, "c": 9.254}, "sites": [["Ba", "2a", 0.25, 0.25, 0.2309], ["Au", "2b", 0.25, 0.75, 0.4473], ["Au", "4e", 0.25, 0.025, 0.9107], ["In", "2b", 0.25, 0.75, 0.1307], ["In", "4e", 0.25, 0.0551, 0.6131]], "relaxed_in": "r²SCAN", "starting_structure": "a calculated one, made by putting other elements into a structure from the Materials Project or the Crystallography Open Database and relaxing it with the learned potential PET-OMat"}, "ground_state": {"method": "r²SCAN", "program": "dft", "energy_above_hull_meV_per_atom": 0, "magnetic_order": "none"}, "notes_on_the_results": {"notes": ["The free electrons' plasma energy is 4.40 eV (5.0 along a, 4.3 along b and 3.9 along c). The plasmon is given for light polarised along a, where the crystal conducts best. With the transitions between bands, the lowest plasmon lies at 10.66 eV, where that polarisation's ε₁ rises through zero and ε₂, with the free electrons' part, is 1.2.", "For light polarised along a, the ε₂ of the transitions between bands is already over 1 at 0.3 eV, the lowest energy that is looked at, so no onset is given. A clear window, in which it stays under 1 just above the plasmon, is looked for only where the plasmon lies under 5 eV.", "At 633 nm, depending on the polarisation, it reflects 68% along a, 58% along b and 64% along c, a contrast of 10 points.", "The absorption of a small sphere of it in water has no strong, clear peak between 0.5 and 5 eV, but rises to 115 μm² per μm³ by 5 eV. The sphere's plasmon needs ε₁ near −3.5 and a small ε₂."]}, "run_times": {"this_property": ["r²SCAN single point with independent-particle optics (14 atoms, 168 k-points, 84-point k-mesh for the optics, 213 bands, k·p interpolation between the k-points): 3.2 min on 4 vCPUs (Intel Xeon)."]}}